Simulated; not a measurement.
{"material": "amorphous Hf₆₀Al₄₀ oxynitride with 41% N", "family": "amorphous high-κ oxides", "design": {"base": "Al", "second": "Hf", "second_percent": 60, "third": null, "third_percent": 0, "fourth": null, "fourth_percent": 0, "nitrogen": 41}, "nominal_atomic_percent": {"Al": 16.04, "Hf": 24.06, "N": 24.56, "O": 35.34}, "method": "One cell of this glass, which learned potentials quenched from the melt and DFT then relaxed. One cell's values scatter about the glass's. Springs kept the hot anions from pairing. So fast a quench leaves more disorder than a real glass has, and the composition may really crystallise or unmix. VASP then calculated the cells in r²SCAN+rVV10 at one k-point, without spin. A cell counts as relaxed if no force is over 0.15 eV/Å. A learned potential proposes how the ions follow a strain or a field, and directions in which it slides are pinned. That can leave one cell's modulus a fifth too high. The moduli are Voigt's averages, an upper bound. Neighbours are counted within 1.32 times the cation's usual distance to its three nearest anions, and their means are over the cations. The mean bond length averages each kind of bond's median. The formation energy is from the elements' crystals and molecules, whose runs had their own cutoff and k-meshes, with no correction. The electrons' responses are plain r²SCAN's. The spectrum is of independent electrons on a finer mesh, with the empty bands raised by HSE06's shift. Tauc's line is fitted where α is 30,000 to 200,000 per cm, and no gap is given where it ends well below the cells' lowest transitions. The index is at 633 nm, from ε∞ in a finite field, with that spectrum's dispersion.", "check_against_measurements": {"summary": "Against measurements on dense films and bulk glasses of oxides and oxynitrides, this method's mean error, and its root-mean-square error in a change, were: density 1% low and 5% (45 cases); Young's modulus 18% low and 21% (29 cases); index 1% high and 3% (34 cases); dielectric constant κ 3% low and 37% (76 cases); Tauc gap 13% low and 23% (31 cases, and 1 with no value). Over amorphous materials of all sorts, they were 1% high and 2% for 50 bond lengths, and 1% high and 13% for 53 coordination numbers. No formation energy or thermal conductivity was compared.", "properties": {"density": {"bar": "met", "least_change_taken_as_resolved": "12%"}, "Young's modulus": {"bar": "missed, with an error in a change of 21% (23% among films), against a bar of 11% and 64% for predicting no change", "least_change_taken_as_resolved": "26%"}, "refractive index": {"bar": "missed, with an error in a change of 4.1% among films, against a bar of 3.5% and 19% for predicting no change", "least_change_taken_as_resolved": "7%"}, "dielectric constant κ": {"bar": "missed, with an error in a change of 37% (45% among films), against a bar of 15% and 90% for predicting no change", "least_change_taken_as_resolved": "57%"}, "Tauc gap": {"bar": "missed, with an error in a change of 23%, against a bar of 9% and 39% for predicting no change", "least_change_taken_as_resolved": "26%"}, "mean bond length": {"bar": "missed, with an error in a change of 2.7% among films, against a bar of 2% and 22% for predicting no change", "least_change_taken_as_resolved": "4%"}, "mean coordination number": {"bar": "missed, with an error in a change of 13% (15% among films), against a bar of 10% and 69% for predicting no change", "least_change_taken_as_resolved": "17%"}}}, "atoms_in_the_cell": {"Al": 16, "Hf": 23, "N": 24, "O": 34}, "density_g_per_cm3": 7.734, "youngs_modulus_gpa": 199.372, "mean_coordination": 5.359, "mean_bond_length_angstrom": 2.032, "formation_energy_ev_per_atom": -2.69, "static_dielectric_constant": 17.612, "refractive_index": 2.218, "tauc_gap_ev": 3.731, "bulk_modulus_gpa": 157.042, "shear_modulus_gpa": 77.371, "electronic_dielectric_constant": 4.7, "hse06_gap_between_levels_at_gamma_ev": 4.037, "failures": [], "structure_from_the_learned_potential": {"cubic_cell_side_angstrom": 10.526, "positions_angstrom": {"Al": [[4.28, 10.369, 0.513], [9.932, 2.246, 10.445], [3.003, 5.104, 8.794], [8.235, 4.445, 3.181], [3.779, 0.15, 5.339], [7.878, 3.023, 7.696], [1.103, 9.583, 3.329], [0.945, 6.774, 10.341], [5.969, 6.985, 1.091], [5.778, 2.445, 2.497], [2.795, 1.485, 2.898], [3.321, 5.719, 1.2], [8.082, 10.494, 6.133], [9.917, 0.624, 8.442], [5.319, 5.072, 6.699], [4.802, 7.99, 5.959]], "Hf": [[1.37, 6.839, 5.55], [0.003, 2.811, 5.337], [8.165, 5.734, 6.267], [1.358, 10.124, 0.57], [6.615, 8.611, 8.729], [5.735, 5.684, 3.869], [7.234, 0.946, 10.45], [9.839, 8.117, 8.095], [0.457, 4.504, 2.33], [5.519, 3.727, 9.966], [2.892, 4.174, 4.065], [6.098, 2.632, 5.214], [0.942, 10.075, 6.105], [2.941, 8.566, 8.342], [3.867, 8.025, 2.992], [2.293, 2.68, 0.1], [6.435, 9.524, 3.321], [8.252, 5.613, 10.404], [8.849, 8.958, 0.697], [5.178, 0.715, 7.982], [2.576, 2.016, 7.32], [0.309, 4.912, 7.895], [8.906, 0.827, 2.961]], "N": [[9.483, 3.909, 6.776], [2.914, 10.411, 7.113], [4.943, 9.365, 4.765], [5.649, 10.185, 9.794], [10.043, 6.081, 9.392], [10.363, 10.127, 2.073], [2.271, 0.256, 4.227], [3.868, 5.7, 2.975], [4.538, 1.678, 6.203], [6.543, 3.884, 3.336], [9.582, 9.925, 7.044], [1.074, 5.234, 4.191], [8.61, 9.892, 9.501], [0.666, 1.037, 9.832], [1.924, 3.122, 2.505], [3.542, 4.352, 0.012], [2.882, 0.948, 1.145], [6.852, 4.143, 6.54], [1.201, 8.32, 7.282], [6.125, 7.469, 2.882], [4.812, 8.051, 7.795], [7.59, 10.182, 1.655], [5.814, 2.202, 0.749], [7.41, 7.524, 0.019]], "O": [[10.134, 0.955, 4.664], [8.116, 5.787, 4.33], [4.752, 9.713, 2.08], [8.922, 2.062, 8.948], [4.571, 4.383, 5.276], [4.268, 2.359, 3.463], [8.079, 9.876, 4.468], [4.619, 4.805, 8.221], [2.055, 5.603, 7.086], [1.827, 3.639, 8.587], [0.571, 1.483, 7.065], [6.235, 5.249, 0.65], [3.297, 7.39, 5.076], [10.083, 6.481, 6.63], [6.699, 10.034, 7.205], [8.988, 5.146, 1.719], [2.42, 6.691, 9.386], [6.412, 2.14, 8.631], [0.608, 8.575, 4.671], [3.728, 1.934, 9.04], [4.232, 7.242, 0.926], [7.74, 1.736, 6.216], [5.894, 6.543, 5.806], [7.542, 4.288, 9.151], [2.132, 8.671, 2.22], [3.013, 9.417, 10.107], [0.305, 8.433, 10.239], [6.701, 1.313, 3.58], [9.513, 3.253, 3.523], [7.919, 7.364, 7.611], [1.483, 5.982, 1.277], [1.996, 3.061, 5.641], [0.392, 3.597, 0.337], [8.751, 1.949, 1.155]]}}, "structure_relaxed_by_dft": {"cubic_cell_side_angstrom": 10.517, "positions_angstrom": {"Al": [[4.282, 10.351, 0.51], [9.929, 2.256, 10.435], [3.007, 5.1, 8.775], [8.229, 4.427, 3.182], [3.774, 0.153, 5.33], [7.858, 3.02, 7.692], [1.094, 9.578, 3.326], [0.935, 6.767, 10.339], [5.961, 6.99, 1.089], [5.771, 2.44, 2.481], [2.795, 1.482, 2.891], [3.314, 5.747, 1.193], [8.071, 10.484, 6.136], [9.907, 0.622, 8.448], [5.321, 5.067, 6.683], [4.819, 7.974, 5.958]], "Hf": [[1.371, 6.823, 5.54], [10.501, 2.796, 5.351], [8.155, 5.733, 6.26], [1.364, 10.113, 0.568], [6.607, 8.593, 8.727], [5.726, 5.675, 3.856], [7.245, 0.959, 10.428], [9.828, 8.115, 8.1], [0.451, 4.51, 2.32], [5.509, 3.724, 9.94], [2.894, 4.157, 4.058], [6.092, 2.625, 5.202], [0.944, 10.057, 6.103], [2.942, 8.538, 8.338], [3.857, 8.047, 3.009], [2.296, 2.685, 0.115], [6.436, 9.519, 3.31], [8.223, 5.597, 10.402], [8.851, 8.947, 0.713], [5.153, 0.705, 7.979], [2.564, 2.03, 7.32], [0.313, 4.923, 7.89], [8.902, 0.852, 2.974]], "N": [[9.464, 3.91, 6.791], [2.929, 10.4, 7.111], [4.922, 9.345, 4.754], [5.648, 10.176, 9.781], [10.018, 6.08, 9.392], [10.349, 10.119, 2.069], [2.272, 0.251, 4.22], [3.85, 5.699, 2.973], [4.532, 1.684, 6.194], [6.533, 3.878, 3.322], [9.571, 9.917, 7.048], [1.064, 5.206, 4.196], [8.604, 9.866, 9.49], [0.674, 1.049, 9.825], [1.925, 3.117, 2.481], [3.534, 4.365, 0.011], [2.885, 0.941, 1.14], [6.848, 4.132, 6.519], [1.19, 8.311, 7.276], [6.108, 7.469, 2.878], [4.813, 8.019, 7.792], [7.596, 10.182, 1.647], [5.803, 2.197, 0.728], [7.399, 7.522, 0.016]], "O": [[10.148, 0.934, 4.658], [8.123, 5.775, 4.319], [4.75, 9.728, 2.09], [8.894, 2.046, 8.956], [4.581, 4.373, 5.257], [4.263, 2.364, 3.464], [8.067, 9.874, 4.47], [4.617, 4.782, 8.198], [2.086, 5.604, 7.072], [1.825, 3.643, 8.58], [0.571, 1.478, 7.071], [6.218, 5.253, 0.641], [3.305, 7.363, 5.088], [10.082, 6.469, 6.626], [6.688, 10.02, 7.201], [8.975, 5.125, 1.718], [2.402, 6.673, 9.377], [6.403, 2.135, 8.609], [0.618, 8.555, 4.664], [3.732, 1.95, 9.028], [4.229, 7.263, 0.928], [7.747, 1.737, 6.205], [5.913, 6.535, 5.794], [7.518, 4.287, 9.126], [2.126, 8.671, 2.213], [3.017, 9.404, 10.089], [0.312, 8.428, 10.22], [6.702, 1.316, 3.568], [9.492, 3.22, 3.533], [7.912, 7.348, 7.613], [1.474, 5.994, 1.293], [1.979, 3.055, 5.642], [0.395, 3.61, 0.331], [8.756, 1.953, 1.161]]}}, "run_times": ["melt and quench on the learned potential PET-MAD-S 1.6 (with VASP's single points, to correct its pressure), 6 runs (97 to 102 atoms): 3,727 to 9,077 s each on 4 vCPUs (AMD EPYC, Intel Xeon).", "r²SCAN+rVV10 relaxation in VASP, 6 runs (97 to 102 atoms): 206 to 553 s each on 16 vCPUs (AMD EPYC, Intel Xeon).", "r²SCAN response to a field in VASP, 4 runs (97 to 102 atoms): 1,085 to 1,887 s each on 16 vCPUs (AMD EPYC).", "r²SCAN+rVV10 force constants in VASP, 4 runs (97 to 102 atoms): 573 to 1,313 s each on 16 vCPUs (AMD EPYC, Intel Xeon).", "r²SCAN+rVV10 elastic constants in VASP, 6 runs (97 to 102 atoms): 691 to 1,344 s each on 16 vCPUs (AMD EPYC, Intel Xeon).", "HSE06 levels in VASP, 4 runs (97 to 102 atoms): 192 to 241 s each on 16 vCPUs (AMD EPYC, Intel Xeon).", "r²SCAN optical spectrum in VASP, 4 runs (97 to 102 atoms): 627 to 739 s each on 16 vCPUs (AMD EPYC)."]}